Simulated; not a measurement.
{"formula": "LiBaF3", "space_group": "Pm-3m", "property": "the electronic and static permittivities, Born charges and optical vibrations at Γ", "method": {"name": "the dielectric response, starting from the crystal as relaxed in PBE", "program": "our DFT code", "run_in": "PBE", "as_run": ["Our DFT code calculated the response to a field and the vibrations at Γ by perturbation theory in PBE, for the relaxed crystal."], "by_quantity": ["birefringence: PBE, of the electrons alone, at long wavelengths; in size", "refractive index: PBE, of the electrons alone, at long wavelengths"], "in_general": "Perturbation theory gives the electronic permittivity and, except in most magnets, the Born charges. Where it can't take the ground state's functional, another stands in. Harmonic vibrations give the ions' part. Against measurements, r²SCAN's electronic permittivity was typically 5% off (HSE06's 2%), at worst 31% high or 66% low, and the top frequency 3%. Across 120 crystals, r²SCAN's static permittivity was typically 4% off below 20, and 21% above. Our DFT code gives the electrons' response and force constants. A repeat uses VASP. Our own scripts take slopes where runs give only forces or Berry phases, impose symmetry and sum rules, find the modes, and apply Gonze and Lee's formulas."}, "notes": ["Our DFT code calculated the response to a field and the vibrations at Γ by perturbation theory in PBE, for the relaxed crystal."], "structure": {"cell": {"a": 4.036}, "sites": [["Li", "1a", 0, 0, 0], ["Ba", "1b", 0.5, 0.5, 0.5], ["F", "3d", 0.5, 0, 0]], "relaxed_in": "PBE", "starting_structure": "a calculated one from the Materials Project"}, "values": {"electronic_permittivity": 2.59, "static_permittivity": 19.3, "refractive_index": 1.609, "birefringence": 0, "lowest_optical_vibration_at_Γ_in_cm⁻¹": 108, "highest_vibration_at_Γ_without_the_longitudinal_shift_in_cm⁻¹": 347, "highest_vibration_at_Γ_with_the_longitudinal_shift_in_cm⁻¹": 470}, "notes_on_the_results": {"notes": ["Electronic permittivity ε∞, with the ions held: 2.59. Well below the gap and above the vibrations, the mean gives a refractive index of 1.609.", "Born charges in e, as means over directions: Li +1.05, Ba +2.74, F −1.26 (principal values −1.37, −1.37 and −1.05).", "Static permittivity, with the ions free and the cell held: 19.3. Of the 16.7 that the ions add to the mean, 15.3 comes from the vibration at 108 cm⁻¹ (kinetic energy 67% F and 31% Ba) and 1.46 from that at 347 cm⁻¹ (94% Li). The polar vibrations' mean frequency, weighted by what each adds and taken over inverse squares, is 112 cm⁻¹.", "Optical vibrations at Γ, without the longitudinal shift, in cm⁻¹: 108* (×3), 168 (×3), 308* (×3), 347* (×3). Those marked * are infrared-active. The lowest one's kinetic energy is 67% F and 31% Ba, and the highest one's 94% Li. With the field that a long polar wave brings, the highest frequency in any direction is 470 cm⁻¹, and that vibration's kinetic energy is 66% Li and 31% F."]}, "run_times": {"this_calculation": ["Our DFT code, PBE DFPT Γ-point phonons, permittivity and Born charges with their ground state (5 atoms, 128 k-points): 8 s on 4 vCPUs (AMD EPYC)."]}}